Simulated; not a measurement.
{"formula": "Al4VO7", "space_group": "Cmcm", "property": "Bader charges", "method": {"name": "r²SCAN+U (U = 1 eV on V), with Bader's analysis of the density", "program": "our DFT code", "known_error": "In our tests on over 100 crystals, our DFT code's and VASP's mean charges of an element differed by 0.01 e in the median, and by about 0.3 e at most, in perchlorates, where our DFT code's match a calculation with all the electrons."}, "notes": ["Sites are numbered by element in the order of the structure's list, and are given only where an element's atoms differ by 0.05 e or more.", "A Bader charge is not an oxidation state: in a salt it's usually smaller, and in an alloy it also counts how the atoms share the space.", "Our own script averages the atoms' charges, and gives any maximum of the density on a bond between two like atoms of a non-metal or metalloid to those atoms.", "The remaining notes are on the crystal's structure and ground state.", "In our tests on oxides, the gap in r²SCAN with a U missed measured ones by 0.5 eV on average, and was about as often too wide as too narrow.", "r²SCAN+U can choose the wrong magnetic order, or give one to a crystal that really has none."], "caution": "The crystal's structure or ground state is in some doubt; see the notes after the results.", "structure": {"cell": {"a": 12.802, "b": 7.168, "c": 5.991}, "sites": [["Al", "8e", 0.1948, 0, 0], ["Al", "8g", 0.1126, 0.3424, 0.25], ["V", "4c", 0, 0.771, 0.25], ["O", "4c", 0, 0.4787, 0.25], ["O", "8g", 0.2294, 0.4812, 0.25], ["O", "16h", 0.1168, 0.199, 0.0134]], "relaxed_in": "r²SCAN+U (U = 1 eV on V)", "starting_structure": "a calculated one from the Alexandria database"}, "values": {"mean_charges_e": {"Al": 2.56, "V": 1.56, "O": -1.69}, "charges_of_unlike_sites_e": {"O1": -1.66, "O2": -1.73, "O3": -1.67}, "mean_basin_volumes_Å3": {"Al": 3.5, "V": 12.0, "O": 15.9}}, "ground_state": {"method": "r²SCAN+U", "program": "our DFT code", "energy_above_hull_meV_per_atom": 103, "magnetic_order": "antiferromagnetic"}, "notes_on_the_results": {"notes": ["The remaining notes are on the crystal's structure and ground state.", "The lowest calculated mixture of competing phases rests on the fitted energy of V, with which that metal's compounds are usually off by 0.1 eV for each of its atoms, and seldom by over 0.3. Alloys and other metal-rich compounds of V are left out in r²SCAN+U, and one of them might lower the mixture."]}, "run_times": {"this_property": ["Our DFT code, r²SCAN+U single point with Bader charges (24 atoms, 160 k-points, spin-polarised): 31 s on 16 vCPUs (AMD EPYC)."]}}